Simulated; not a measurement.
{"formula": "CaLaPd2", "space_group": "Pmc2_1", "property": "orbital make-up of the electronic states", "method": {"name": "r²SCAN, with Löwdin's projections of the states", "program": "our DFT code", "known_error": "In our tests on 61 crystals, our DFT code and VASP agreed within 0.05 eV on a centre and 1 point on a share nine times in ten, but another choice of orbitals often changes a share by 10 to 60% of itself, and typically moves a centre by 0.1 eV, or by 0.3 for an early metal's d and 0.7 for a metal's p."}, "notes": ["Our DFT code projects the states on free atoms' orbitals, made orthogonal by Löwdin's method, and our own script averages over energy, so counts and shares are approximate.", "A shell's centre is the mean energy of the middle 80% of its filled states, over all its element's atoms, and its marks are the means around their 10% and 90% points. Its count includes its share of the bonds, so a formally empty shell has one too.", "Energies are from the Fermi level, and states are counted down to −12 eV, or −17 for La 5d. A shell may have gaps between its marks, so its centre is a mean and needn't be a level. Weight in a distant band can pull a mark far out, and the centre too.", "Densities of states are of both spins, and are converged to about 5%, except beside narrow peaks and in dips. Those at the Fermi level are averaged over about 0.1 eV, so beside a steep edge they take in its tail.", "The rest of the states lies in shells that aren't named, such as most elements' outer s, or in no orbital, as between the atoms. Most metals' empty p shells aren't projected on, so their neighbours' counts and shares take in part of that weight.", "The empty d shell of Ca is projected on for the shares, and not for the counts.", "The d shells of Ca and La are wide enough to take in part of the neighbours' states, so their weight in the filled states and at the Fermi level can be too high.", "The f shell of La is empty in the free atom, so its count is mixed in from other states, and its weight in the filled states and at the Fermi level depends much on the projection.", "The remaining notes are on the crystal's structure and ground state.", "The crystal lies 8 meV per atom above another structure of this formula, one from Alexandria in space group Amm2."], "values": {"filled_shells": {"La 5d": {"electrons_per_atom": 2.2, "centre_eV": -2.27, "lower_mark_eV": -4.0, "upper_mark_eV": -0.3}, "La 4f": {"electrons_per_atom": 0.2, "centre_eV": -2.33, "lower_mark_eV": -3.8, "upper_mark_eV": -0.3}, "Pd 4d": {"electrons_per_atom": 9.4, "centre_eV": -3.14, "lower_mark_eV": -4.0, "upper_mark_eV": -2.3}}, "states_at_the_fermi_level_per_eV_per_atom": 0.64, "mean_states_per_eV_per_atom_in_ranges_from_the_fermi_level": {"−1.5 to 0 eV": 0.45, "−0.3 to 0 eV": 0.48, "0 to 0.3 eV": 0.62, "0 to 1.5 eV": 0.85}, "shares_at_the_fermi_level_percent": {"La 5d": 42, "Ca 3d": 15, "Pd 4d": 9, "La 4f": 3, "the rest": 30}, "states_at_the_fermi_level_per_eV_per_atom_of_its_element": {"Ca 3d": 0.4, "La 5d": 1.08, "La 4f": 0.085, "Pd 4d": 0.12}}, "structure": {"cell": {"a": 4.485, "b": 5.816, "c": 7.486}, "sites": [["Ca", "2a", 0, 0.1119, 0], ["La", "2b", 0.5, 0.3863, 0.3643], ["Pd", "2a", 0, 0.3884, 0.6441], ["Pd", "2b", 0.5, 0.0996, 0.7226]], "relaxed_in": "r²SCAN", "starting_structure": "a calculated one, made by putting other elements into a structure from the Materials Project or the Crystallography Open Database and relaxing it with the learned potential PET-OMat"}, "ground_state": {"method": "r²SCAN", "program": "our DFT code", "energy_above_hull_meV_per_atom": 8, "magnetic_order": "none"}, "notes_on_the_results": {"notes": ["Within 1.5 eV of the Fermi level the density of states, per eV and atom and averaged over about 0.1 eV, is highest (1.38) at +1.35 eV. Within 1.5 eV of the Fermi level it is lowest (0.083) at −0.75 eV."]}, "run_times": {"this_property": ["Our DFT code, r²SCAN single point with density of states, 2 runs (8 atoms, 240 k-points, 1,620-point k-mesh for the density of states): 52 to 71 s each on 16 vCPUs (AMD EPYC).", "Of these, the runs added for the analysis of the shells (methods run: r²SCAN) used 19 vCPU-minutes.", "Of these, the runs added for the analysis of the Fermi level (methods run: r²SCAN) used 14 vCPU-minutes.", "A calculation may also rest on runs that weren't added for it."]}}